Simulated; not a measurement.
{"formula": "Y8SeS3", "space_group": "R-3m", "property": "relaxed structure and formation energy", "method": {"name": "r²SCAN+rVV10", "program": "dft", "known_error": "On compounds with a large volume per atom in our tests, it missed measured formation enthalpies by 0.06 eV per atom and volumes by 1.7% on average. Its competing phases and elements may have used any of our builds. Put on one zero, their energies agreed within 0.13 meV per atom in nine of ten, but about one magnetic run in fifty ended in another state."}, "notes": ["A learned potential took the relaxation's first steps, and DFT finished it. No distortion of lower symmetry was looked for, except any that an order of spins or orbitals brings, so the crystal may be unstable against one.", "The hull is built from a list of measured and predicted phases of these elements, in the same method. Most of those were relaxed by a learned potential and then loosely by DFT, which in a few left the potential's cell as it was.", "In our tests the cohesive energies of 22 transition metals missed by 0.4 eV per atom on average, and a compound carries its elements' errors in proportion.", "The states at the Fermi level are averaged over about 0.1 eV.", "A label such as Y1 counts that element's sites, in the structure's order.", "The formation energy is relative to hcp Y (ferromagnetic in r²SCAN+rVV10, unlike the real metal; the moments lower that metal by about 40 meV per Y atom), trigonal Se and orthorhombic S₈.", "Our list of phases has no other structure of this formula, so none was compared."], "caution": "Some of these results are doubtful; see the notes after them.", "values": {"formation_energy_eV_per_atom": -1.452, "energy_above_hull_meV_per_atom": 51, "cohesive_energy_eV_per_atom": 5.34, "band_gap_eV": 0.0, "states_at_fermi_level_per_eV_per_atom": 0.56, "unenhanced_sommerfeld_coefficient_mJ_per_K2_per_mol_of_atoms": 1.32, "density_g_per_cm3": 4.67, "volume_Å3_per_atom": 26.29, "magnetic_order": "antiferromagnetic", "kind_of_order_is_decided_in_this_method": true, "net_moment_μB_per_formula_unit": 0.0, "dimensions_of_bonding": 3, "is_polar": false, "nearest_neighbours_Å": {"Y–S": 2.73, "Y–Se": 2.8}, "neighbours": {"Y1": "3 S at 2.73 Å [YS₃, with angles of 88°]", "Y2": "2 S at 2.73 Å, 1 Se at 2.80 Å and 7 Y at 3.66 to 3.81 Å", "Se": "6 Y at 2.80 Å [SeY₆ octahedron]", "S": "6 Y at 2.73 Å [SY₆ octahedron, angles 86 to 94°]"}, "lowest_mixture_of_other_formulas": [{"formula": "Y6S5", "space_group": "C2/m", "share_of_atoms": 0.367, "formation_energy_eV_per_atom": -2.107, "structure_is_from": "Alexandria"}, {"formula": "Y2SeS", "space_group": "R-3m", "share_of_atoms": 0.333, "formation_energy_eV_per_atom": -2.19, "structure_is_from": "Alexandria"}, {"formula": "Y", "share_of_atoms": 0.3}], "energy_above_that_mixture_meV_per_atom": 51}, "structure": {"cell": {"a": 7.614, "c": 18.85}, "sites": [["Y", "6c", 0, 0, 0.2474], ["Y", "18h", 0.1621, 0.8379, 0.579], ["Se", "3a", 0, 0, 0], ["S", "9e", 0.5, 0, 0]], "relaxed_in": "r²SCAN+rVV10", "before_relaxation": {"source": "a calculated one from the Alexandria database", "space_group": "R-3m", "cell": {"a": 7.68, "c": 18.739}, "sites": [["Y", "6c", 0, 0, 0.2477], ["Y", "18h", 0.1612, 0.8388, 0.5794], ["Se", "3a", 0, 0, 0], ["S", "9e", 0.5, 0, 0]]}}, "notes_on_the_results": {"notes": ["Through its 3 S, Y1 shares edges with 3 Y, and corners with 9 Y (Y–S–Y 88 to 180°). Through its 1 Se and 2 S, Y2 shares edges with 3 Y, and corners with 9 Y (Y–S/Se–Y 86 to 180°).", "Only some starts reach its moments, and DFT often gives such a metal moments that the real one lacks, so this one's may not be real."]}, "run_times": {"relaxation_and_ground_state": ["The learned potential PET-MAD, first guess at the structure, which DFT may not use (12 atoms): 11 s on 4 vCPUs (AMD EPYC).", "r²SCAN+rVV10 single point, 3 runs (12 atoms): from 10 s (5×5×5 k-mesh, light settings) to 17 s (3×3×3 k-mesh, spin-polarised) on 4 vCPUs (AMD EPYC), summing to 37 s.", "r²SCAN+rVV10 single point, 10 runs: from 8 s (12 atoms, 7×7×7 k-mesh) to 39 s (12 atoms, 7×7×7 k-mesh, spin-polarised) on 16 vCPUs (AMD EPYC), summing to 2.3 min.", "r²SCAN+rVV10 relaxation, 3 runs (12 atoms, 5×5×5 k-mesh, spin-polarised, 5 steps): 17 to 33 s each on 16 vCPUs (AMD EPYC), summing to 72 s.", "r²SCAN+rVV10 single point with band energies (12 atoms, 7×7×7 k-mesh, bands at 101 k-points, spin-polarised): 51 s on 16 vCPUs (AMD EPYC).", "Together these used 72 vCPU-minutes."]}}